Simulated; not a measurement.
{"formula": "Ga2O3", "space_group": "C2/m", "property": "a first look at the mean thermal expansion and, from orthorhombic up, each axis's", "method": {"name": "quasi-harmonic phonons in a learned potential, starting from the crystal as relaxed in r²SCAN", "program": "the learned potential PET-MAD", "settings": {"potential": "PET-MAD"}, "run_in": "PET-MAD", "by_quantity": ["bulk modulus: PET-MAD, Reuss's bound at 300 K, on a structure that the potential relaxed and DFT didn't", "Grüneisen parameter: PET-MAD, quasi-harmonic to first order, on a structure that the potential relaxed and DFT didn't, at 300 K", "heat capacity: PET-MAD, quasi-harmonic to first order, at constant pressure, on a structure that the potential relaxed and DFT didn't, at 300 K", "linear thermal expansion: PET-MAD, quasi-harmonic to first order, on a structure that the potential relaxed and DFT didn't, at 300 K; a mean over directions", "mean linear thermal expansion: PET-MAD, quasi-harmonic to first order, on a structure that the potential relaxed and DFT didn't; a mean over directions"], "in_general": "The potential, not DFT, relaxes the crystal, whose phonons are calculated with it pulled and pushed. Grüneisen's relation gives the expansion, at the volume of 0 K. A potential's phonons can change erratically with strain. Which axis expands most is often wrong. The potential gives the forces and stresses. Our own scripts relax the crystal and take its compliance and force constants by finite differences, phonopy interpolates those, and the scripts sum over the modes.", "caveats": ["This first-order formula was chosen here over the full quasi-harmonic one because it matched measured expansions better, and this crystal may have been among those compared."]}, "structure": {"cell": {"a": 12.257, "b": 3.039, "c": 5.808, "beta": 103.8}, "sites": [["Ga", "4i", 0.0905, 0, 0.2948], ["Ga", "4i", 0.3413, 0, 0.1855], ["O", "4i", 0.1642, 0, 0.6091], ["O", "4i", 0.1733, 0, 0.0635], ["O", "4i", 0.4963, 0, 0.7562]], "relaxed_in": "r²SCAN", "starting_structure": "a measured one from the Crystallography Open Database"}, "values": {"mean_linear_thermal_expansion_at_300_K_by_a_learned_potential_in_10⁻⁶/K": 6.1, "mean_linear_thermal_expansion_from_300_to_1000_K_by_a_learned_potential_in_10⁻⁶/K": 7.7, "mean_Grüneisen_parameter_at_300_K_by_a_learned_potential": 1.1, "thermal_pressure_coefficient_at_300_K_by_a_learned_potential_in_MPa/K": 3.17, "Reuss_bulk_modulus_at_300_K_by_a_learned_potential_in_GPa": "171.2 (and 178.0 at 0 K without vibrations)", "heat_capacity_at_constant_pressure_at_300_K_by_a_learned_potential_in_J/(K·mol_of_atoms)": 18.5, "thermal_expansion_along_a_at_300_K_by_a_learned_potential_in_10⁻⁶/K": null, "thermal_expansion_along_b_at_300_K_by_a_learned_potential_in_10⁻⁶/K": null, "thermal_expansion_along_c_at_300_K_by_a_learned_potential_in_10⁻⁶/K": null}, "notes_on_the_results": {"notes": ["Thermal expansion, quasi-harmonic to first order, in the learned potential PET-MAD, which learned r²SCAN. The potential itself relaxed the crystal, to 10.50 Å³ per atom, and every value here is for that structure, which DFT didn't relax. The phonons are on a dense mesh, with the crystal pulled and pushed a little. This tool gives the axes only where the symmetry is clearly orthorhombic or higher. It leaves out electrons, spins, defects, melting and other changes of phase, and any anharmonicity beyond the modes' shift with strain.", "At 300 K the mean linear coefficient is 6.1 × 10⁻⁶/K. The mean coefficient is 2.0 at 100 K, 4.5 at 200 K, 7.0 at 400 K, 7.5 at 500 K, 8.0 at 700 K, 8.3 at 1000 K and 8.4 at 1300 K, and averages 7.7 from 300 to 1000 K. The modes and the stiffness are kept as at 0 K, so a real crystal's coefficient usually rises further when hot.", "At 300 K the coefficient is the mean Grüneisen parameter, 1.10, times the heat capacity, 2.89 J/(K cm³), over three times the bulk modulus, 173.0 GPa by Reuss's bound, all at the volume that zero-point motion gives at 0 K. The first two multiply to the thermal pressure coefficient, by which the pressure rises at fixed volume: 3.17 MPa/K.", "The lowest third of the modes, at 168 cm⁻¹ on average and with 77% of their kinetic energy on Ga, have a Grüneisen parameter of 0.84, and add 2.0 × 10⁻⁶/K to the mean coefficient. For the middle third (352 cm⁻¹, 65% on O) those are 1.25 and 2.5, and for the highest (641 cm⁻¹, 92% on O) 1.34 and 1.6.", "Zero-point motion changes the static crystal's volume by +0.77%, and warming to 300 K by a further +0.28%. That takes the bulk modulus from the static crystal's 178.0 GPa to 171.2. The heat capacity at 300 K is 18.4 J/(K·mol of atoms) at constant volume, and 18.5 at constant pressure."]}, "run_times": {"this_calculation": ["The learned potential PET-MAD, relaxation (10 atoms): 15 s on 4 vCPUs (Intel Xeon).", "The learned potential PET-MAD, relaxation, and quasi-harmonic phonons in supercells (10-atom unit cell): 90 s on 4 vCPUs (AMD EPYC).", "Together these used 7.0 vCPU-minutes."]}}